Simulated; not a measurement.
{"fragment": "cyclo[CH(Si)CHCHCHCH]", "formula": "SiC5H5", "face": "NiSi(010)", "about": "Part of a network of reactions for the thermal atomic layer deposition of NiSi on itself. The slab was cut from the crystal at rev-vdW-DF2's lattice (a = 5.156, b = 3.364, c = 5.600 Å), and is 6.7 Å thick, with its lowest 40% of atoms held and Ni and Si outermost. In rev-vdW-DF2 its surface energy is 16% above that of the lowest face that was tried, (111), at chemical potentials midway between those of the film's equilibria with its two neighbouring solids. In rev-vdW-DF2's tests of this slab with Cl, CO and an adatom, a finer k-mesh than the energies' moved an energy of adsorption by up to 0.01 eV (0.9%), a wider cell (where the site was the same) by 0.05 eV (3.9%), and more held layers by 0.03 eV (2.3%), where the percentages are of those energies' mean size. Large adsorbates in the wide cell also shift the top atoms sideways, by up to 0.5 Å, which those tests don't cover. ", "method": "Plane-wave PAW DFT. rev-vdW-DF2 made the structures and vibrations, from starts that learned potentials proposed, and r²SCAN+rVV10, optB88-vdW and RPBE are single points on those structures. optB88-vdW is close kin to rev-vdW-DF2, so their agreement shows little, and RPBE has no dispersion, so it binds large fragments too weakly. A star marks what is adsorbed. Each fragment is alone in its cell on a clean face, where a film that grows is crowded and rough. Energies are electronic, with no zero-point energy unless they say so. The slab is Ni40Si40, with its lowest 32 atoms held, in a cell of 1.16 nm² by 25 Å, with a dipole correction. Its k-mesh is 2×2 shifted for structures and 3×3 shifted for energies, which are extrapolated from a Gaussian smearing of 0.2 eV. Each energy had a search for lower electronic states. rev-vdW-DF2's also tested for a magnet, and the other methods have spin only where it found one. Free molecules and solids were relaxed in rev-vdW-DF2 too, in cells and meshes of their own, and each method has one cutoff for them and the slab. Atoms count as bonded within 1.22 times the sum of their covalent radii plus 0.1 Å, and hollows of different stacking aren't told apart. Wavenumbers are with the slab held still, so by the reduced mass the stretch of a bond to one of its atoms is too low, by up to about half where that atom is much the lighter.", "search": "The learned potential PET-MAD relaxed 112 starts, which were made by docking it at random sites. It then tried 96 changes to the lowest. Another learned potential relaxed 144 more starts. DFT relaxed 6 of the proposed structures. Its state came from none of those searches' starts, but from a second search or a saddle's descent.", "known_errors": ["Against 9 binding energies of H, O and small molecules on Ru, Rh and Ir, derived from measurements, the mean absolute error was 0.33 eV (29% of the mean size) in rev-vdW-DF2, 0.49 (43%) in r²SCAN+rVV10, 0.33 (29%) in optB88-vdW and 0.29 (25%) in RPBE. In rev-vdW-DF2, all of them were too strong. RPBE's error is mostly that of NH₃ and two alkanes, which it binds too weakly or not at all. In rev-vdW-DF2, 7 differences between them of over 0.2 eV (0.61 on average) were 25% off, and 100% had the right sign. So rev-vdW-DF2 missed our pass mark (0.2 eV and 25%, with differences under 50% off and 85% right in sign). Trends between faces are barely tested. No measured case had a halogen, a precursor or a large ligand, or was on Mo or a compound.", "A random 75 early fragments were searched again, about three times as hard and from another seed. In rev-vdW-DF2 that found a state over 0.1 eV lower (3% of a mean formation energy) in 6 of them, by at most 0.8 eV. The larger ones among them had had about 50 to 65 starts on PET-MAD, where later ones have 112."], "first_starts_that_became_something_else_on_PET-MAD": {"[CH]1[CH][CH]2[Si][CH]2[CH]1*": 12, "[CH]1[CH][CH]2[CH]3[CH]1[Si]23*": 8, "(Cp)* + Si*": 6, "[CH]1[CH]2[CH]3[CH]4[CH]1[Si]234*": 5, "others": 7}, "formation_energy_eV": {"reaction": "SiH4(g) + 5 CH4(g) → cyclo[CH(Si)CHCHCHCH]* + 9.5 H2(g)", "rev-vdW-DF2": 4.02, "r²SCAN+rVV10": 4.46, "optB88-vdW": 4.2, "RPBE": 6.0, "range": "1.98 eV, 42% of their mean size (0.44 eV without RPBE)", "signs": "agree"}, "in_rev-vdW-DF2": {"bonded": "Si to 2 Ni and 2 Si; C to 1 Ni (×2); C to 1 Si (×2)", "bonds_to_the_slab_Å": {"Si1–Ni(s)": [2.27, 2.83], "Si1–Si(s)": [2.29, 2.59], "C4–Ni(s)": [2.32], "C6–Ni(s)": [2.15], "C8–Si(s)": [1.93], "C10–Si(s)": [1.93]}, "own_bonds_Å": {"Si1–C2": 1.99, "C2–C4": 1.51, "C4–C6": 1.39, "C6–C8": 1.52, "C2–C10": 1.55, "C8–C10": 1.55}, "bader_charge_e": -1.09, "bader_charges_e": {"Si1": 0.68, "C2": -0.56, "C4": -0.09, "C6": -0.13, "C8": -0.58, "C10": -0.59}, "work_function_eV": {"clean": 5.01, "with_it": 4.34}, "d_band_centre_of_the_bonded_atoms_when_clean_eV": -1.94, "largest_move_of_a_slab_atom_Å": 0.37, "poses_and_their_eV_above_it_on_the_structures_mesh": [["Si to 2 Ni and 2 Si; C to 1 Ni (×2); C to 1 Si (×2)", 0.0], ["Si to 2 Ni and 3 Si; C to 1 Ni (×2); C to 1 Si (×2)", 0.35], ["Si to 2 Ni and 2 Si; C to 1 Si (×2)", 0.39], ["Si to 2 Ni and 1 Si; C to 1 Si (×2)", 0.41], ["Si to 2 Ni and 3 Si; C to 1 Ni; C to 1 Si", 0.64], ["Si to 1 Ni and 2 Si; C to 1 Si; C to 1 Ni and 1 Si; C to 1 Ni (×2)", 0.71]], "structure_Å": "Si1 0.00 0.00 1.29; C2 0.83 -1.53 2.25; H3 0.63 -1.31 3.32; C4 2.29 -1.89 2.16; H5 3.06 -1.20 2.50; C6 2.46 -3.26 2.10; H7 3.35 -3.79 2.46; C8 1.15 -3.97 1.82; H9 0.92 -4.80 2.50; C10 0.11 -2.84 1.80; H11 -0.77 -3.07 2.42; Ni(s) 0.30 -0.39 -1.49; Si(s) 1.73 0.77 0.01; Si(s) -0.60 -2.23 0.11; Ni(s) -1.89 -0.28 0.06; Ni(s) 3.20 -2.67 0.17; Si(s) 1.67 -4.46 0.03"}, "run_times": ["a search for a fragment's poses with the learned potential PET-MAD (91 atoms): 666 s on 16 vCPUs (AMD EPYC).", "relaxations with a learned potential, and not DFT (91 atoms): 24 s on one shared H100.", "rev-vdW-DF2 relaxation of a slab, 7 runs (80 to 91 atoms): 40 to 231 s each on 16 vCPUs (AMD EPYC, Intel Xeon).", "rev-vdW-DF2 single point on a slab, with a search for lower electronic states, 3 runs (80 to 91 atoms): 38 to 545 s each on 16 vCPUs (AMD EPYC, Intel Xeon).", "r²SCAN+rVV10 single point on a slab, with a search for lower electronic states, 2 runs (80 to 91 atoms): 150 to 477 s each on 16 vCPUs (AMD EPYC, Intel Xeon).", "optB88-vdW single point on a slab, with a search for lower electronic states, 2 runs (80 to 91 atoms): 35 to 71 s each on 16 vCPUs (AMD EPYC, Intel Xeon).", "RPBE single point on a slab, with a search for lower electronic states, 2 runs (80 to 91 atoms): 28 to 79 s each on 16 vCPUs (AMD EPYC, Intel Xeon).", "rev-vdW-DF2 force constants of an adsorbate by finite differences in the DFT code, 2 runs (91 atoms): 618 to 1,393 s each on 16 vCPUs (AMD EPYC, Intel Xeon)."]}